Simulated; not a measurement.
{"formula": "CaMgTi2O6", "space_group": "R3", "property": "large polarons", "method": {"name": "r²SCAN, by Fröhlich's model and Feynman's solution of it, from the band masses, the Born charges and the vibrations at Γ", "program": "dft", "known_error": "In our tests on six simple semiconductors and halides, the electrons' coupling lay within 20% of the value that follows from measurements in five (listed by Devreese, arXiv:cond-mat/0004497) and was half of it in CuCl (whose measured phonon we took from memory), and holes, edges of d or f bands and compounds of Pb, Bi or Po weren't tested."}, "notes": ["Masses are in electron masses, at the polar phonons' energy from each band edge, and α is the Fröhlich coupling. The model leaves out short-range forces, which can trap a carrier whatever its α.", "Here k is in the reciprocal vectors of the cell that is given.", "The remaining notes are on the crystal's structure and ground state.", "In a wide-gap oxide of Ti, V, Nb, Ta, Mo or W, the gap in r²SCAN is typically 0 to 15% below the measured edge of absorption, by our tests."], "structure": {"cell": {"a": 5.182, "c": 14.279}, "sites": [["Ca", "3a", 0, 0, 0], ["Mg", "3a", 0, 0, 0.2767], ["Ti", "3a", 0, 0, 0.487], ["Ti", "3a", 0, 0, 0.7812], ["O", "9b", 0.0156, 0.4181, 0.0527], ["O", "9b", 0.0248, 0.6805, 0.5417]], "relaxed_in": "r²SCAN", "starting_structure": "a calculated one, made by putting other elements into a structure from the Materials Project or the Crystallography Open Database and relaxing it with the learned potential PET-OMat"}, "values": {"electron_frohlich_coupling": 5.6, "electron_polaron_binding_meV": null, "electron_polaron_mass_m_e": null, "hole_frohlich_coupling": null, "hole_polaron_binding_meV": null, "hole_polaron_mass_m_e": null, "mean_longitudinal_polar_phonon_meV": 84}, "ground_state": {"method": "r²SCAN", "program": "dft", "energy_above_hull_meV_per_atom": 33, "magnetic_order": "none"}, "notes_on_the_results": {"notes": ["ε∞ is 4.42 and ε₀ is 18.6, and 1/ε∞ − 1/ε₀, as a mean over directions, is 0.172. The longitudinal polar modes that screen most lie between 49 and 97 meV.", "Electrons, at a point near k = (0.48, −0.03, 0.05): the conductivity mass is 6.5, and α uses ⟨√m⟩² = 6.2. Summed over the polar modes, α is 5.60, and with a mean phonon of 83 meV the length √(ħ/2mω) is 2.7 Å. The polaron is bound by 514 meV, and its mass is 47. With the band's anisotropy, the coupling adds to the polaron's mass, to first order, as α = 6.89 would in a round band. By direction and band, the masses run from about 2.3 to 22 or more, so one mass stands for them only roughly. The polaron's binding and mass count as no value, since so strongly coupled a carrier may well trap itself and hop, which a large polaron's model doesn't describe. Many carriers would lie further from the edge than the band was followed, so the conductivity mass and the polaron's mass are rough.", "Holes, at the zone-boundary point k = (0, 0.5, 1): the conductivity mass is 3.1, and α uses ⟨√m⟩² = 3.2. Summed over the polar modes, α is 4.00, and with a mean phonon of 83 meV the length √(ħ/2mω) is 3.8 Å. The polaron is bound by 351 meV, and its mass is 11. With the band's anisotropy, the coupling adds to the polaron's mass, to first order, as α = 5.40 would in a round band. By direction and band, the masses run from about 1.1 to 11 or more, so one mass stands for them only roughly. So heavy a carrier, with so short a length, may really be a small polaron, which this model doesn't describe. Many carriers would lie further from the edge than the band was followed, so the conductivity mass and the polaron's mass are rough. The band is no ellipsoid, and by a rough estimate its warping could change the polaron's mass by over a fifth. None of these numbers for the holes counts as a value, since in r²SCAN another valley at a point near k = (0.4, −0.05, 0.38), or a flat stretch of the band, lies within 0.05 eV of their edge, and the model leaves that out.", "Each band within 0.12 eV of an edge is calculated out to 0.4 Å⁻¹ from it, and interpolated smoothly between the calculated directions. The conductivity mass is from the carriers' mean squared speed in those bands, by Boltzmann's weights. Their kT is set to two fifths of the phonons' energy, so that a parabolic band's current would be carried at that energy.", "For the coupling and the range of masses, a band is taken as a parabola in each direction, which understates α and the polaron's mass where it flattens further out. Where it doesn't reach the phonons' energy, the parabola is fitted where it comes nearest to that, and is rough. In the coupling, a split-off band counts by its Boltzmann factor at 300 K, or is left out if it's over 0.04 eV away and flat in some direction. A polaron's mass is the conductivity mass times the factor that Feynman's whole solution gives for the ellipsoid that best fits its band."]}, "run_times": {"this_property": ["r²SCAN DFPT Γ-point phonons, permittivity and Born charges with their ground state (10 atoms, 98 k-points, further k-points of its own for the field's response): 17 s on 16 vCPUs (AMD EPYC).", "r²SCAN single point with band energies (10 atoms, 98 k-points, bands at 393 k-points): 13 s on 16 vCPUs (AMD EPYC).", "r²SCAN single point with band energies, 4 runs (10 atoms, 98 k-points): from 10 s (bands at 1 k-point) to 86 s (bands at 189 k-points) on 4 vCPUs (Intel Xeon), summing to 2.1 min.", "Together these used 17 vCPU-minutes."]}}